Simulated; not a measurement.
{"property": "energy of a planar fault", "host": "CdS", "host_structure": "wurtzite", "fault": "I3 (T2) stacking fault on (0 0 0 1)", "series": ["The I3 (T2) stacking fault on (0 0 0 1) in wurtzite crystals", "Planar faults in wurtzite CdS"], "definition": "The energy is the excess over the perfect crystal, for each unit of the fault's area.", "method": "r²SCAN, with plane waves and PAW, in a periodic cell of 32 atoms with no vacuum, and one fault in its 54 Å. The stacking defines the structure, so none was searched for. The atoms and the cell relaxed along the normal, keeping the threefold symmetry. The plane waves faded out smoothly about a cutoff of 390 eV, with Gaussian smearing of 0.01 eV, and energies are taken to zero width. It was relaxed on 7×7×1 k-points, and its energy is on 11×11×1. The DFT code's search for lower electronic states ran on each final structure, and included magnetic ones. HSE06, PBEsol and LDA repeated it as single points on r²SCAN's structures, at 300, 300 and 300 eV. The structures were scaled by 0.991 for PBEsol and 0.979 for LDA, which brings the pure host to that functional's own volume. HSE06 took the coarser mesh, and its energies add r²SCAN's change from that to the finer one. TASK gave band edges alone. There is no spin–orbit coupling, and no vibration or temperature. Neighbours are listed out to 3.10 Å, or to 1.22 times the nearest one's distance if that is more.", "known_errors": "Against measured intrinsic, I2 and single Shockley faults in 20 semiconductors, the median error was 10% (6 mJ/m²) in r²SCAN, 11% in HSE06, 18% in PBEsol and 29% in LDA. r²SCAN missed by a factor of 1.7 to 4.6 in ZnO, where it was low, and in GaN, InN, BeO, ZnS and ZnSe, where it was high. Other stackings' energies weren't checked. Cells half as long again moved 14 faults' energies by 1.2 mJ/m² (0.5%) on average, and at most by 9 (2.5%).", "fault_energy_mJ_per_m2": {"r2SCAN": 12.1, "HSE06": 11.8, "PBEsol": 7.3, "LDA": 4.4}, "agreement": "The methods agree on the sign. They span 7.7, or 87% of their mean size.", "band_edges": {"about": "These are one-electron levels of the repeated cell, with no exciton. Each shift is from the perfect crystal's edge, aligned by the atoms' potentials midway between faults, and a narrowing over the gap means that the bands overlap. r²SCAN looked for the edges at the crystal's valleys and along lines of the plane's zone, and the other functionals took its best k-points, which are in the cell's first two reciprocal vectors. A share is a level's within 9 Å of a fault's middle, where 38% of the atoms lie. A level that the fault binds weakly or repels depends on the faults' spacing, and on the field that their steps of potential leave between them. A shift away from the gap comes from the repetition, and a lone fault has none. Against 12 measured falls of an exciton's energy at stacking faults, HSE06's narrowing had a median error of 23% (0.03 eV). It was within 15% for six of seven faults in 4H-SiC and 78% too large for the (4,1) fault, and 31 to 52% too small in GaN, ZnO and GaAs. Other boundaries' levels weren't checked. Cells half as long again moved five narrowings by 0.02 eV (14%) on average, and more than doubled 3C-SiC's, which is polar.", "HSE06": {"perfect_gap_eV": 2.194, "narrowing_eV": 0.021, "last_filled_level": {"shift_eV": 0.007, "share_near_a_fault": 0.4, "k_in_the_plane": [0.0, 0.0]}, "first_empty_level": {"shift_eV": -0.014, "share_near_a_fault": 0.43, "k_in_the_plane": [0.0, 0.0]}}, "r2SCAN": {"perfect_gap_eV": 1.64, "narrowing_eV": 0.022, "last_filled_level": {"shift_eV": 0.007, "share_near_a_fault": 0.4, "k_in_the_plane": [0.0, 0.0]}, "first_empty_level": {"shift_eV": -0.015, "share_near_a_fault": 0.43, "k_in_the_plane": [0.0, 0.0]}}, "TASK": {"perfect_gap_eV": 2.77, "narrowing_eV": 0.03, "last_filled_level": {"shift_eV": 0.01, "share_near_a_fault": 0.41, "k_in_the_plane": [0.0, 0.0]}, "first_empty_level": {"shift_eV": -0.021, "share_near_a_fault": 0.47, "k_in_the_plane": [0.0, 0.0]}}, "agreement_on_the_narrowing": "The methods agree on the sign. They span 0.009, or 37% of their mean size."}, "rise_in_an_electron's_potential_energy_across_the_fault_towards_the_cation_face_eV": {"r2SCAN": -0.079, "HSE06": -0.082, "PBEsol": -0.068, "LDA": -0.061}, "at_the_fault_r2SCAN": {"energy_for_each_cell_of_the_plane_meV": 11.3, "area_of_that_cell_ang2": 15.02, "on_the_coarser_mesh_mJ_per_m2": 12.1, "expansion_along_the_normal_ang": 0.011, "before_relaxing_mJ_per_m2": 12.2, "layers_by_cubic_or_hexagonal_stacking": "hhhhhhhchchhhhhh", "nearest_inequivalent_atoms": [{"element": "S", "height_ang": -5.49, "stacking": "hexagonal", "neighbours_ang": "3 Cd at 2.544, 1 Cd at 2.550", "bader_charge_e": -0.94}, {"element": "Cd", "height_ang": -4.66, "stacking": "cubic", "neighbours_ang": "3 S at 2.544, 1 S at 2.551", "bader_charge_e": 0.94}, {"element": "S", "height_ang": -2.11, "stacking": "cubic", "neighbours_ang": "3 Cd at 2.546, 1 Cd at 2.551", "bader_charge_e": -0.94}, {"element": "Cd", "height_ang": -1.27, "stacking": "hexagonal", "neighbours_ang": "4 S at 2.547", "bader_charge_e": 0.94}, {"element": "S", "height_ang": 1.27, "stacking": "hexagonal", "neighbours_ang": "3 Cd at 2.544, 1 Cd at 2.549", "bader_charge_e": -0.94}, {"element": "Cd", "height_ang": 2.11, "stacking": "cubic", "neighbours_ang": "3 S at 2.544, 1 S at 2.551", "bader_charge_e": 0.94}, {"element": "S", "height_ang": 4.66, "stacking": "cubic", "neighbours_ang": "3 Cd at 2.546, 1 Cd at 2.551", "bader_charge_e": -0.94}, {"element": "Cd", "height_ang": 5.49, "stacking": "hexagonal", "neighbours_ang": "4 S at 2.547", "bader_charge_e": 0.94}]}, "perfect_crystal_r2SCAN": {"space_group": "P6_3mc (186)", "unstrained_cell_to_which_the_indices_refer": {"a_ang": 4.164, "b_ang": 4.164, "c_ang": 6.765, "alpha": 90.0, "beta": 90.0, "gamma": 120.0}, "bulk_modulus_at_fixed_shape_and_sites_GPa": 60, "unstrained_gap_eV": 1.64, "atoms": [{"element": "S", "neighbours_ang": "3 Cd at 2.544, 1 Cd at 2.550", "bader_charge_e": -0.95}, {"element": "Cd", "neighbours_ang": "3 S at 2.544, 1 S at 2.550", "bader_charge_e": 0.95}]}, "structure_r2SCAN": {"space_group": "P3m1 (156)", "cell_ang": [[4.164, 0.0, 0.0], [2.082, 3.606, 0.0], [0.0, 0.0, 54.133]], "atoms_ang": ["Cd 0.000 0.000 -0.005", "S 0.000 0.000 2.545", "Cd 2.082 1.202 3.378", "S 2.082 1.202 5.928", "Cd 0.000 0.000 6.761", "S 0.000 0.000 9.311", "Cd 2.082 1.202 10.144", "S 2.082 1.202 12.694", "Cd 0.000 0.000 13.527", "S 0.000 0.000 16.077", "Cd 2.082 1.202 16.910", "S 2.082 1.202 19.459", "Cd 0.000 0.000 20.293", "S 0.000 0.000 22.842", "Cd 2.082 1.202 23.674", "S 2.082 1.202 26.225", "Cd 4.164 2.404 27.062", "S 4.164 2.404 29.611", "Cd 2.082 1.202 30.443", "S 2.082 1.202 32.994", "Cd 0.000 0.000 33.831", "S 0.000 0.000 36.380", "Cd 2.082 1.202 37.214", "S 2.082 1.202 39.763", "Cd 0.000 0.000 40.596", "S 0.000 0.000 43.146", "Cd 2.082 1.202 43.979", "S 2.082 1.202 46.529", "Cd 0.000 0.000 47.362", "S 0.000 0.000 49.912", "Cd 2.082 1.202 50.745", "S 2.082 1.202 53.295"]}, "run_times": ["r²SCAN relaxation of the perfect crystal, in the DFT code (4 atoms): 13 s on 8 vCPUs (AMD EPYC).", "r²SCAN relaxation of a fault, with single points of it and of the perfect crystal, in the DFT code (32 atoms): 113 s on 16 vCPUs (AMD EPYC).", "HSE06 single points on r²SCAN's structures, in the DFT code (32 atoms): 682 s on 16 vCPUs (Intel Xeon 6975P-C).", "PBEsol search for the perfect crystal's volume, in the DFT code (4 atoms): 5 s on 8 vCPUs (AMD EPYC).", "PBEsol single points on r²SCAN's structures, in the DFT code (32 atoms): 54 s on 16 vCPUs (Intel Xeon Platinum 8488C).", "LDA search for the perfect crystal's volume, in the DFT code (4 atoms): 4 s on 8 vCPUs (AMD EPYC).", "LDA single points on r²SCAN's structures, in the DFT code (32 atoms): 44 s on 16 vCPUs (Intel Xeon 6975P-C).", "TASK single points on r²SCAN's structures, in the DFT code (32 atoms): 169 s on 16 vCPUs (Intel Xeon 6975P-C)."]}